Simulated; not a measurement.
{"material": "amorphous Si₀.₆Zn₀.₄O₀.₉₇N₀.₄₂ on GaN", "family": "amorphous insulators on GaN and silicon carbide", "design": {"channel": "GaN", "host": "Si", "guest": "Zn", "share": 0.4, "nitrogen": 0.3}, "what": "one periodic stack of amorphous Si₀.₆Zn₀.₄O₀.₉₇N₀.₄₂ and GaN(0001), with two interfaces", "formula": "Ga120Zn23H18N146O61Si34", "method": "Quenched from the melt with the learned potential PET-MAD, and partly relaxed in r²SCAN with the channel's inner planes held. The barriers use this stack's line-up, HSE06 edges for the channel, and dielectric-dependent PBE0 edges for the vibrating glass. The channel is two mirrored halves, whose backs are capped with hydrogen and face each other across a gap.", "check_against_measurements": {"summary": "Barriers for holes were compared with 18 photoemission values from three groups, mostly of simple oxides on GaN. A change of insulator within one group's values was 0.63 eV off, against 1.03 eV for predicting no change, but among the metal oxides alone it was hardly better than predicting no change. Barriers for electrons failed the same check (1.6 eV off, no better than no change), and oxynitrides, the interface's own dipole and the other properties are unchecked.", "properties": {"barrier for holes": {"bar": "missed, with an error in a change of 0.63 eV, where 0.5 was allowed and predicting no change gives 1.03", "least_change_taken_as_resolved": "0.65 eV"}}, "failed": {"barrier for electrons": "an error in a change of 1.63 eV, against a bar of 0.50 and 1.60 for predicting no change"}}, "known_limit": "Against 12 measured cases on GaN and SiC, ten of this method's conduction edges were within about 0.8 eV, as often high as low. MgO's was about 3 eV too low, and that of an oxide of Al and Ti 1.5 eV too high. So a change in the barrier for electrons between insulators was no better than predicting none.", "caveats": ["By our own rule, a cell is partly crystallised if its cations' strongest Bragg peak is over half a perfect crystal's. Glassy ones have 0.15 to 0.4 of it, and some lie between.", "The hybrid's gaps of these glasses can miss those of real films by about 2 eV either way. Silica's is 9.9 eV against a measured 8.9 (Afanas'ev and Stesmans, 2000), and MgO's barriers on GaN are 2.3 eV for holes and 0.1 for electrons, against a measured 1.2 and 2.8 (Supardan and colleagues, 2019)."], "against_photoemission": "This very pair wasn't compared. In the check's SiO₂ on GaN, the barrier for holes is within 0.1 eV of the median of 2 series of measurements (whose values span 1.2 eV). Nitrogen moves the valence edge, and this design may miss by another amount.", "quench_ps": 13.8, "partly_crystallised": false, "strongest_bragg_peak_of_the_cations": 0.121, "barriers_ev": {"electrons": 2.7, "holes": -0.489}, "r2scan_gap_at_one_k_point_ev": 0.419, "largest_force_left_ev_angstrom": 0.147, "structure_from_learned_potential": {"lattice_angstrom": [[9.567, 5.524, 0.0], [-9.567, 5.524, 0.0], [0.0, 0.0, 47.882]], "sites_fractional": [["Ga", 0.0012, 0.5052, 0.5803], ["Ga", 0.1691, 0.8402, 0.5865], ["Ga", 0.0008, 0.0104, 0.5874], ["Ga", 0.1742, 0.342, 0.5841], ["Ga", 0.3404, 0.6728, 0.5849], ["Ga", 0.3282, 0.1731, 0.5824], ["Ga", 0.5035, 0.5068, 0.5819], ["Ga", 0.672, 0.8423, 0.5872], ["Ga", 0.4999, 0.012, 0.5848], ["Ga", 0.664, 0.3372, 0.5868], ["Ga", 0.8328, 0.6736, 0.5864], ["Ga", 0.8312, 0.1683, 0.5861], ["N", 0.1698, 0.6718, 0.5733], ["N", 0.3308, 0.0058, 0.571], ["N", 0.1632, 0.1709, 0.5707], ["N", 0.3379, 0.5076, 0.5699], ["N", 0.5044, 0.845, 0.5737], ["N", 0.4998, 0.3367, 0.5719], ["N", 0.6689, 0.6754, 0.5719], ["N", 0.8351, 0.0067, 0.5718], ["N", 0.6703, 0.1764, 0.5726], ["N", 0.8335, 0.5044, 0.5729], ["N", 0.0005, 0.8398, 0.5744], ["N", 0.0008, 0.3371, 0.5738], ["Ga", 0.1686, 0.6688, 0.5312], ["Ga", 0.333, 0.0003, 0.531], ["Ga", 0.1653, 0.1661, 0.5308], ["Ga", 0.3337, 0.5006, 0.5302], ["Ga", 0.5019, 0.8354, 0.5322], ["Ga", 0.5, 0.3332, 0.5309], ["Ga", 0.6676, 0.669, 0.5313], ["Ga", 0.8338, 0.0004, 0.5317], ["Ga", 0.6674, 0.1679, 0.5317], ["Ga", 0.8318, 0.5004, 0.5313], ["Ga", 0.0003, 0.835, 0.5326], ["Ga", 0.9997, 0.3319, 0.5313], ["N", 0.0, 0.5, 0.5184], ["N", 0.1667, 0.8333, 0.5184], ["N", 0.0, 0.0, 0.5184], ["N", 0.1667, 0.3333, 0.5184], ["N", 0.3333, 0.6667, 0.5184], ["N", 0.3333, 0.1667, 0.5184], ["N", 0.5, 0.5, 0.5184], ["N", 0.6667, 0.8333, 0.5184], ["N", 0.5, 0.0, 0.5184], ["N", 0.6667, 0.3333, 0.5184], ["N", 0.8333, 0.6667, 0.5184], ["N", 0.8333, 0.1667, 0.5184], ["Ga", 0.0, 0.5, 0.4775], ["Ga", 0.1667, 0.8333, 0.4775], ["Ga", 0.0, 0.0, 0.4775], ["Ga", 0.1667, 0.3333, 0.4775], ["Ga", 0.3333, 0.6667, 0.4775], ["Ga", 0.3333, 0.1667, 0.4775], ["Ga", 0.5, 0.5, 0.4775], ["Ga", 0.6667, 0.8333, 0.4775], ["Ga", 0.5, 0.0, 0.4775], ["Ga", 0.6667, 0.3333, 0.4775], ["Ga", 0.8333, 0.6667, 0.4775], ["Ga", 0.8333, 0.1667, 0.4775], ["N", 0.1667, 0.6667, 0.4641], ["N", 0.3333, 1.0, 0.4641], ["N", 0.1667, 0.1667, 0.4641], ["N", 0.3333, 0.5, 0.4641], ["N", 0.5, 0.8333, 0.4641], ["N", 0.5, 0.3333, 0.4641], ["N", 0.6667, 0.6667, 0.4641], ["N", 0.8333, 1.0, 0.4641], ["N", 0.6667, 0.1667, 0.4641], ["N", 0.8333, 0.5, 0.4641], ["N", 0.0, 0.8333, 0.4641], ["N", 1.0, 0.3333, 0.4641], ["Ga", 0.1667, 0.6667, 0.4232], ["Ga", 0.3333, 1.0, 0.4232], ["Ga", 0.1667, 0.1667, 0.4232], ["Ga", 0.3333, 0.5, 0.4232], ["Ga", 0.5, 0.8333, 0.4232], ["Ga", 0.5, 0.3333, 0.4232], ["Ga", 0.6667, 0.6667, 0.4232], ["Ga", 0.8333, 1.0, 0.4232], ["Ga", 0.6667, 0.1667, 0.4232], ["Ga", 0.8333, 0.5, 0.4232], ["Ga", 0.0, 0.8333, 0.4232], ["Ga", 1.0, 0.3333, 0.4232], ["N", 0.0, 0.5, 0.4099], ["N", 0.1667, 0.8333, 0.4099], ["N", 0.0, 0.0, 0.4099], ["N", 0.1667, 0.3333, 0.4099], ["N", 0.3333, 0.6667, 0.4099], ["N", 0.3333, 0.1667, 0.4099], ["N", 0.5, 0.5, 0.4099], ["N", 0.6667, 0.8333, 0.4099], ["N", 0.5, 0.0, 0.4099], ["N", 0.6667, 0.3333, 0.4099], ["N", 0.8333, 0.6667, 0.4099], ["N", 0.8333, 0.1667, 0.4099], ["Ga", 0.0, 0.5, 0.369], ["Ga", 0.1667, 0.8333, 0.369], ["Ga", 0.0, 0.0, 0.369], ["Ga", 0.1667, 0.3333, 0.369], ["Ga", 0.3333, 0.6667, 0.369], ["Ga", 0.3333, 0.1667, 0.369], ["Ga", 0.5, 0.5, 0.369], ["Ga", 0.6667, 0.8333, 0.369], ["Ga", 0.5, 0.0, 0.369], ["Ga", 0.6667, 0.3333, 0.369], ["Ga", 0.8333, 0.6667, 0.369], ["Ga", 0.8333, 0.1667, 0.369], ["N", 0.1667, 0.6667, 0.3556], ["N", 0.3333, 1.0, 0.3556], ["N", 0.1667, 0.1667, 0.3556], ["N", 0.3333, 0.5, 0.3556], ["N", 0.5, 0.8333, 0.3556], ["N", 0.5, 0.3333, 0.3556], ["N", 0.6667, 0.6667, 0.3556], ["N", 0.8333, 1.0, 0.3556], ["N", 0.6667, 0.1667, 0.3556], ["N", 0.8333, 0.5, 0.3556], ["N", 0.0, 0.8333, 0.3556], ["N", 1.0, 0.3333, 0.3556], ["H", 0.3333, 1.0, 0.3343], ["H", 0.1667, 0.1667, 0.3343], ["H", 0.3333, 0.5, 0.3343], ["H", 0.5, 0.8333, 0.3343], ["H", 0.6667, 0.6667, 0.3343], ["H", 0.6667, 0.1667, 0.3343], ["H", 0.8333, 0.5, 0.3343], ["H", 0.0, 0.8333, 0.3343], ["H", 1.0, 0.3333, 0.3343], ["Ga", 0.993, 0.488, 0.9989], ["Ga", 0.1717, 0.8359, 0.0007], ["Ga", 0.0001, 0.0038, 0.0008], ["Ga", 0.1644, 0.3275, 0.0018], ["Ga", 0.3319, 0.6644, 0.0002], ["Ga", 0.3369, 0.1695, 0.9987], ["Ga", 0.5023, 0.4966, 0.0006], ["Ga", 0.6681, 0.8259, 0.0023], ["Ga", 0.5003, 0.9991, 0.0005], ["Ga", 0.6687, 0.3301, 0.997], ["Ga", 0.8408, 0.666, 0.0015], ["Ga", 0.8287, 0.1539, 0.0006], ["N", 0.1638, 0.6616, 0.0108], ["N", 0.3361, 0.0003, 0.0141], ["N", 0.1698, 0.1655, 0.0138], ["N", 0.3333, 0.5, 0.0128], ["N", 0.4982, 0.8291, 0.012], ["N", 0.5043, 0.3325, 0.013], ["N", 0.6691, 0.6589, 0.0139], ["N", 0.8325, 0.9939, 0.0156], ["N", 0.6671, 0.1636, 0.0129], ["N", 0.8328, 0.4953, 0.0134], ["N", 0.0055, 0.8376, 0.0136], ["N", 0.9965, 0.3234, 0.0135], ["Ga", 0.1656, 0.6658, 0.0538], ["Ga", 0.3339, 0.0009, 0.0544], ["Ga", 0.1675, 0.166, 0.0545], ["Ga", 0.3337, 0.5001, 0.0544], ["Ga", 0.4999, 0.8334, 0.0543], ["Ga", 0.5011, 0.3327, 0.0537], ["Ga", 0.6672, 0.665, 0.0547], ["Ga", 0.834, 0.0001, 0.0553], ["Ga", 0.667, 0.1672, 0.0539], ["Ga", 0.8325, 0.4984, 0.054], ["Ga", 0.0008, 0.8344, 0.0544], ["Ga", 0.9991, 0.3317, 0.0543], ["N", 0.0, 0.5, 0.0676], ["N", 0.1667, 0.8333, 0.0676], ["N", 0.0, 0.0, 0.0676], ["N", 0.1667, 0.3333, 0.0676], ["N", 0.3333, 0.6667, 0.0676], ["N", 0.3333, 0.1667, 0.0676], ["N", 0.5, 0.5, 0.0676], ["N", 0.6667, 0.8333, 0.0676], ["N", 0.5, 0.0, 0.0676], ["N", 0.6667, 0.3333, 0.0676], ["N", 0.8333, 0.6667, 0.0676], ["N", 0.8333, 0.1667, 0.0676], ["Ga", 0.0, 0.5, 0.1085], ["Ga", 0.1667, 0.8333, 0.1085], ["Ga", 0.0, 0.0, 0.1085], ["Ga", 0.1667, 0.3333, 0.1085], ["Ga", 0.3333, 0.6667, 0.1085], ["Ga", 0.3333, 0.1667, 0.1085], ["Ga", 0.5, 0.5, 0.1085], ["Ga", 0.6667, 0.8333, 0.1085], ["Ga", 0.5, 0.0, 0.1085], ["Ga", 0.6667, 0.3333, 0.1085], ["Ga", 0.8333, 0.6667, 0.1085], ["Ga", 0.8333, 0.1667, 0.1085], ["N", 0.1667, 0.6667, 0.1219], ["N", 0.3333, 1.0, 0.1219], ["N", 0.1667, 0.1667, 0.1219], ["N", 0.3333, 0.5, 0.1219], ["N", 0.5, 0.8333, 0.1219], ["N", 0.5, 0.3333, 0.1219], ["N", 0.6667, 0.6667, 0.1219], ["N", 0.8333, 1.0, 0.1219], ["N", 0.6667, 0.1667, 0.1219], ["N", 0.8333, 0.5, 0.1219], ["N", 0.0, 0.8333, 0.1219], ["N", 1.0, 0.3333, 0.1219], ["Ga", 0.1667, 0.6667, 0.1627], ["Ga", 0.3333, 1.0, 0.1627], ["Ga", 0.1667, 0.1667, 0.1627], ["Ga", 0.3333, 0.5, 0.1627], ["Ga", 0.5, 0.8333, 0.1627], ["Ga", 0.5, 0.3333, 0.1627], ["Ga", 0.6667, 0.6667, 0.1627], ["Ga", 0.8333, 1.0, 0.1627], ["Ga", 0.6667, 0.1667, 0.1627], ["Ga", 0.8333, 0.5, 0.1627], ["Ga", 0.0, 0.8333, 0.1627], ["Ga", 1.0, 0.3333, 0.1627], ["N", 0.0, 0.5, 0.1761], ["N", 0.1667, 0.8333, 0.1761], ["N", 0.0, 0.0, 0.1761], ["N", 0.1667, 0.3333, 0.1761], ["N", 0.3333, 0.6667, 0.1761], ["N", 0.3333, 0.1667, 0.1761], ["N", 0.5, 0.5, 0.1761], ["N", 0.6667, 0.8333, 0.1761], ["N", 0.5, 0.0, 0.1761], ["N", 0.6667, 0.3333, 0.1761], ["N", 0.8333, 0.6667, 0.1761], ["N", 0.8333, 0.1667, 0.1761], ["Ga", 0.0, 0.5, 0.217], ["Ga", 0.1667, 0.8333, 0.217], ["Ga", 0.0, 0.0, 0.217], ["Ga", 0.1667, 0.3333, 0.217], ["Ga", 0.3333, 0.6667, 0.217], ["Ga", 0.3333, 0.1667, 0.217], ["Ga", 0.5, 0.5, 0.217], ["Ga", 0.6667, 0.8333, 0.217], ["Ga", 0.5, 0.0, 0.217], ["Ga", 0.6667, 0.3333, 0.217], ["Ga", 0.8333, 0.6667, 0.217], ["Ga", 0.8333, 0.1667, 0.217], ["N", 0.1667, 0.6667, 0.2303], ["N", 0.3333, 1.0, 0.2303], ["N", 0.1667, 0.1667, 0.2303], ["N", 0.3333, 0.5, 0.2303], ["N", 0.5, 0.8333, 0.2303], ["N", 0.5, 0.3333, 0.2303], ["N", 0.6667, 0.6667, 0.2303], ["N", 0.8333, 1.0, 0.2303], ["N", 0.6667, 0.1667, 0.2303], ["N", 0.8333, 0.5, 0.2303], ["N", 0.0, 0.8333, 0.2303], ["N", 1.0, 0.3333, 0.2303], ["H", 0.3333, 1.0, 0.2516], ["H", 0.1667, 0.1667, 0.2516], ["H", 0.3333, 0.5, 0.2516], ["H", 0.5, 0.8333, 0.2516], ["H", 0.6667, 0.6667, 0.2516], ["H", 0.6667, 0.1667, 0.2516], ["H", 0.8333, 0.5, 0.2516], ["H", 0.0, 0.8333, 0.2516], ["H", 1.0, 0.3333, 0.2516], ["Si", 0.8353, 0.375, 0.9412], ["O", 0.4588, 0.8861, 0.7736], ["O", 0.296, 0.7995, 0.6726], ["Zn", 0.6997, 0.6981, 0.6862], ["O", 0.7972, 0.6391, 0.6235], ["N", 0.9864, 0.6501, 0.87], ["O", 0.5952, 0.9903, 0.8302], ["Zn", 0.3983, 0.2212, 0.7662], ["Si", 0.4468, 0.9799, 0.8396], ["Zn", 0.6546, 0.1235, 0.9422], ["O", 0.9494, 0.8981, 0.8752], ["Zn", 0.114, 0.6181, 0.7337], ["O", 0.3073, 0.6747, 0.7399], ["Si", 0.0267, 0.8066, 0.8823], ["N", 0.7019, 0.4736, 0.7655], ["N", 0.0303, 0.1785, 0.8972], ["O", 0.7775, 0.0724, 0.9638], ["Si", 0.9868, 0.4216, 0.7833], ["Si", 0.8974, 0.8518, 0.808], ["Si", 0.1591, 0.7647, 0.6529], ["Zn", 0.0114, 0.1586, 0.8017], ["O", 0.2106, 0.8778, 0.961], ["O", 0.2341, 0.5421, 0.8517], ["N", 0.9739, 0.5688, 0.7007], ["Si", 0.6378, 0.5647, 0.9022], ["Si", 0.2292, 0.9675, 0.7327], ["N", 0.9816, 0.3941, 0.8758], ["O", 0.7876, 0.9161, 0.9174], ["O", 0.3592, 0.0591, 0.6666], ["O", 0.4671, 0.4805, 0.9616], ["O", 0.5168, 0.5096, 0.6233], ["Si", 0.1639, 0.1985, 0.6383], ["Si", 0.4058, 0.9592, 0.6833], ["Si", 0.9912, 0.7327, 0.7008], ["Zn", 0.4486, 0.6492, 0.7182], ["Zn", 0.7608, 0.441, 0.6951], ["O", 0.895, 0.8241, 0.7738], ["O", 0.3397, 0.623, 0.7948], ["N", 0.2289, 0.3563, 0.6214], ["Zn", 0.6518, 0.6385, 0.8375], ["N", 0.7321, 0.8297, 0.8148], ["O", 0.7254, 0.8696, 0.6243], ["N", 0.7304, 0.0488, 0.7252], ["Si", 0.9948, 0.5388, 0.8927], ["Zn", 0.5814, 0.0951, 0.7279], ["N", 0.5506, 0.6997, 0.7557], ["Si", 0.2311, 0.3969, 0.6845], ["Zn", 0.059, 0.9037, 0.9507], ["Si", 0.8609, 0.1598, 0.7477], ["O", 0.0817, 0.2744, 0.8369], ["O", 0.1878, 0.9106, 0.8765], ["O", 0.8395, 0.3614, 0.6648], ["N", 0.6934, 0.6883, 0.8785], ["Si", 0.4101, 0.7187, 0.7681], ["Zn", 0.1989, 0.3483, 0.7494], ["Si", 0.8738, 0.6438, 0.9338], ["Si", 0.3662, 0.509, 0.6333], ["O", 0.6024, 0.7942, 0.6936], ["Si", 0.3273, 0.056, 0.8837], ["N", 0.5483, 0.1695, 0.7652], ["N", 0.8746, 0.5091, 0.9183], ["O", 0.1415, 0.6049, 0.9115], ["N", 0.9795, 0.0122, 0.9603], ["N", 0.5782, 0.0234, 0.6783], ["N", 0.6773, 0.3195, 0.9575], ["Zn", 0.0642, 0.1188, 0.7036], ["Si", 0.2866, 0.6127, 0.9174], ["Zn", 0.9538, 0.59, 0.8321], ["O", 0.4633, 0.0735, 0.8672], ["N", 0.3843, 0.0295, 0.8135], ["O", 0.8228, 0.0144, 0.672], ["O", 0.8019, 0.138, 0.625], ["N", 0.347, 0.1668, 0.9596], ["Si", 0.0705, 0.4126, 0.8441], ["N", 0.9839, 0.4472, 0.8187], ["Si", 0.9962, 0.4833, 0.6727], ["N", 0.2744, 0.0002, 0.7662], ["O", 0.2854, 0.1697, 0.8732], ["Zn", 0.0812, 0.1758, 0.935], ["Zn", 0.5117, 0.3218, 0.9394], ["O", 0.2862, 0.149, 0.6233], ["Si", 0.6517, 0.8836, 0.8374], ["O", 0.6904, 0.8073, 0.9654], ["N", 0.8452, 0.3031, 0.7617], ["O", 0.1878, 0.0727, 0.7201], ["Zn", 0.5747, 0.5395, 0.7624], ["Si", 0.6625, 0.5063, 0.6365], ["Si", 0.6984, 0.3249, 0.7556], ["O", 0.3615, 0.0351, 0.9158], ["O", 0.4837, 0.4596, 0.8328], ["O", 0.0247, 0.5748, 0.7697], ["O", 0.3251, 0.6234, 0.9531], ["O", 0.2998, 0.4402, 0.7154], ["O", 0.747, 0.951, 0.8655], ["O", 0.9934, 0.7854, 0.9168], ["Si", 0.3618, 0.6957, 0.8594], ["Si", 0.4263, 0.0137, 0.7803], ["O", 0.1068, 0.8042, 0.7265], ["Zn", 0.0865, 0.1233, 0.8614], ["O", 0.3356, 0.8172, 0.8482], ["O", 0.966, 0.4294, 0.9627], ["O", 0.1068, 0.4351, 0.681], ["O", 0.0921, 0.356, 0.7805], ["Si", 0.8061, 0.9487, 0.951], ["N", 0.1704, 0.232, 0.6724], ["O", 0.4796, 0.9989, 0.9603], ["O", 0.3693, 0.5129, 0.6667], ["O", 0.2987, 0.4695, 0.9163], ["O", 0.8775, 0.7, 0.8191], ["O", 0.649, 0.3615, 0.625], ["O", 0.1848, 0.3357, 0.9623], ["N", 0.528, 0.3994, 0.9016], ["O", 0.7214, 0.6282, 0.9311], ["O", 0.6651, 0.3022, 0.7212], ["O", 0.8539, 0.065, 0.7748], ["Si", 0.3257, 0.4682, 0.95], ["O", 0.3742, 0.6474, 0.621], ["O", 0.4905, 0.0783, 0.6203], ["O", 0.3711, 0.9751, 0.7162], ["Zn", 0.6831, 0.1813, 0.6515], ["O", 0.3642, 0.368, 0.7709], ["O", 0.3922, 0.7135, 0.8936], ["O", 0.0113, 0.2114, 0.7311], ["O", 0.5105, 0.7327, 0.8456], ["Si", 0.791, 0.8622, 0.886], ["Zn", 0.2018, 0.0057, 0.8065], ["Si", 0.8402, 0.0186, 0.6376], ["N", 0.0067, 0.0667, 0.6258], ["O", 0.069, 0.5968, 0.6461], ["Si", 0.338, 0.0371, 0.6335], ["Si", 0.6851, 0.9693, 0.6937], ["Zn", 0.4356, 0.3572, 0.8664], ["Zn", 0.8748, 0.6371, 0.7731], ["Zn", 0.7274, 0.8584, 0.7691], ["O", 0.0623, 0.8088, 0.6712], ["N", 0.0406, 0.0086, 0.8184], ["O", 0.9208, 0.6878, 0.9656], ["N", 0.8166, 0.2417, 0.9197], ["Si", 0.3502, 0.0243, 0.9497], ["N", 0.2164, 0.8698, 0.6244], ["Si", 0.9363, 0.2551, 0.8974], ["O", 0.6624, 0.5189, 0.6702], ["O", 0.8572, 0.7446, 0.7074], ["Zn", 0.3669, 0.476, 0.8059]]}, "structure_after_r2scan": {"lattice_angstrom": [[9.567, 5.524, 0.0], [-9.567, 5.524, 0.0], [0.0, 0.0, 47.882]], "sites_fractional": [["Ga", 0.0015, 0.5048, 0.5815], ["Ga", 0.1697, 0.8396, 0.5872], ["Ga", 0.0015, 0.0103, 0.5881], ["Ga", 0.1753, 0.3412, 0.585], ["Ga", 0.3407, 0.6718, 0.5855], ["Ga", 0.3288, 0.1719, 0.5834], ["Ga", 0.5038, 0.506, 0.5827], ["Ga", 0.6728, 0.8414, 0.5876], ["Ga", 0.5001, 0.0112, 0.5854], ["Ga", 0.6641, 0.3363, 0.5875], ["Ga", 0.8332, 0.6728, 0.5868], ["Ga", 0.8312, 0.167, 0.5868], ["N", 0.1702, 0.6711, 0.5734], ["N", 0.3313, 0.0052, 0.5711], ["N", 0.1644, 0.1704, 0.571], ["N", 0.3386, 0.507, 0.5701], ["N", 0.505, 0.8442, 0.5739], ["N", 0.4998, 0.3361, 0.5722], ["N", 0.669, 0.6744, 0.572], ["N", 0.8359, 0.0062, 0.5719], ["N", 0.6709, 0.1759, 0.5728], ["N", 0.834, 0.5037, 0.573], ["N", 0.0009, 0.8392, 0.5744], ["N", 0.0013, 0.3365, 0.5741], ["Ga", 0.1685, 0.6687, 0.5316], ["Ga", 0.333, 0.0004, 0.5313], ["Ga", 0.1655, 0.1661, 0.5312], ["Ga", 0.3339, 0.5006, 0.5306], ["Ga", 0.5019, 0.8354, 0.5325], ["Ga", 0.4999, 0.3331, 0.5314], ["Ga", 0.6675, 0.6689, 0.5316], ["Ga", 0.834, 0.0005, 0.532], ["Ga", 0.6676, 0.1681, 0.5321], ["Ga", 0.832, 0.5004, 0.5317], ["Ga", 0.0002, 0.835, 0.533], ["Ga", 0.9998, 0.332, 0.5319], ["N", 0.0, 0.5, 0.5184], ["N", 0.1667, 0.8333, 0.5184], ["N", 0.0, 0.0, 0.5184], ["N", 0.1667, 0.3333, 0.5184], ["N", 0.3333, 0.6667, 0.5184], ["N", 0.3333, 0.1667, 0.5184], ["N", 0.5, 0.5, 0.5184], ["N", 0.6667, 0.8333, 0.5184], ["N", 0.5, 0.0, 0.5184], ["N", 0.6667, 0.3333, 0.5184], ["N", 0.8333, 0.6667, 0.5184], ["N", 0.8333, 0.1667, 0.5184], ["Ga", 0.0, 0.5, 0.4775], ["Ga", 0.1667, 0.8333, 0.4775], ["Ga", 0.0, 0.0, 0.4775], ["Ga", 0.1667, 0.3333, 0.4775], ["Ga", 0.3333, 0.6667, 0.4775], ["Ga", 0.3333, 0.1667, 0.4775], ["Ga", 0.5, 0.5, 0.4775], ["Ga", 0.6667, 0.8333, 0.4775], ["Ga", 0.5, 0.0, 0.4775], ["Ga", 0.6667, 0.3333, 0.4775], ["Ga", 0.8333, 0.6667, 0.4775], ["Ga", 0.8333, 0.1667, 0.4775], ["N", 0.1667, 0.6667, 0.4641], ["N", 0.3333, 1.0, 0.4641], ["N", 0.1667, 0.1667, 0.4641], ["N", 0.3333, 0.5, 0.4641], ["N", 0.5, 0.8333, 0.4641], ["N", 0.5, 0.3333, 0.4641], ["N", 0.6667, 0.6667, 0.4641], ["N", 0.8333, 1.0, 0.4641], ["N", 0.6667, 0.1667, 0.4641], ["N", 0.8333, 0.5, 0.4641], ["N", 0.0, 0.8333, 0.4641], ["N", 1.0, 0.3333, 0.4641], ["Ga", 0.1667, 0.6667, 0.4232], ["Ga", 0.3333, 1.0, 0.4232], ["Ga", 0.1667, 0.1667, 0.4232], ["Ga", 0.3333, 0.5, 0.4232], ["Ga", 0.5, 0.8333, 0.4232], ["Ga", 0.5, 0.3333, 0.4232], ["Ga", 0.6667, 0.6667, 0.4232], ["Ga", 0.8333, 1.0, 0.4232], ["Ga", 0.6667, 0.1667, 0.4232], ["Ga", 0.8333, 0.5, 0.4232], ["Ga", 0.0, 0.8333, 0.4232], ["Ga", 1.0, 0.3333, 0.4232], ["N", 0.0, 0.5, 0.4099], ["N", 0.1667, 0.8333, 0.4099], ["N", 0.0, 0.0, 0.4099], ["N", 0.1667, 0.3333, 0.4099], ["N", 0.3333, 0.6667, 0.4099], ["N", 0.3333, 0.1667, 0.4099], ["N", 0.5, 0.5, 0.4099], ["N", 0.6667, 0.8333, 0.4099], ["N", 0.5, 0.0, 0.4099], ["N", 0.6667, 0.3333, 0.4099], ["N", 0.8333, 0.6667, 0.4099], ["N", 0.8333, 0.1667, 0.4099], ["Ga", 0.0, 0.5, 0.369], ["Ga", 0.1667, 0.8333, 0.369], ["Ga", 0.0, 0.0, 0.369], ["Ga", 0.1667, 0.3333, 0.369], ["Ga", 0.3333, 0.6667, 0.369], ["Ga", 0.3333, 0.1667, 0.369], ["Ga", 0.5, 0.5, 0.369], ["Ga", 0.6667, 0.8333, 0.369], ["Ga", 0.5, 0.0, 0.369], ["Ga", 0.6667, 0.3333, 0.369], ["Ga", 0.8333, 0.6667, 0.369], ["Ga", 0.8333, 0.1667, 0.369], ["N", 0.1667, 0.6667, 0.3556], ["N", 0.3333, 1.0, 0.3556], ["N", 0.1667, 0.1667, 0.3556], ["N", 0.3333, 0.5, 0.3556], ["N", 0.5, 0.8333, 0.3556], ["N", 0.5, 0.3333, 0.3556], ["N", 0.6667, 0.6667, 0.3556], ["N", 0.8333, 1.0, 0.3556], ["N", 0.6667, 0.1667, 0.3556], ["N", 0.8333, 0.5, 0.3556], ["N", 0.0, 0.8333, 0.3556], ["N", 1.0, 0.3333, 0.3556], ["H", 0.3333, 1.0, 0.3343], ["H", 0.1667, 0.1667, 0.3343], ["H", 0.3333, 0.5, 0.3343], ["H", 0.5, 0.8333, 0.3343], ["H", 0.6667, 0.6667, 0.3343], ["H", 0.6667, 0.1667, 0.3343], ["H", 0.8333, 0.5, 0.3343], ["H", 0.0, 0.8333, 0.3343], ["H", 1.0, 0.3333, 0.3343], ["Ga", 0.9889, 0.4849, 0.9987], ["Ga", 0.1679, 0.8328, 0.0002], ["Ga", 0.9976, 0.0015, 0.0008], ["Ga", 0.1623, 0.3259, 0.0017], ["Ga", 0.3294, 0.6621, 0.9987], ["Ga", 0.3334, 0.1665, 0.9991], ["Ga", 0.4993, 0.4947, 0.0006], ["Ga", 0.6659, 0.8244, 0.0027], ["Ga", 0.4984, 0.9969, 0.0007], ["Ga", 0.6649, 0.3273, 0.9969], ["Ga", 0.8383, 0.664, 0.0015], ["Ga", 0.8268, 0.1529, 0.0002], ["N", 0.1611, 0.6589, 0.0107], ["N", 0.3332, 0.9968, 0.0142], ["N", 0.167, 0.1639, 0.0141], ["N", 0.3309, 0.4988, 0.013], ["N", 0.4953, 0.8265, 0.0123], ["N", 0.5013, 0.3305, 0.0132], ["N", 0.6668, 0.6567, 0.0142], ["N", 0.8305, 0.9928, 0.0158], ["N", 0.6652, 0.1617, 0.0131], ["N", 0.8299, 0.4929, 0.0136], ["N", 0.0035, 0.8356, 0.0139], ["N", 0.995, 0.322, 0.0137], ["Ga", 0.1655, 0.6653, 0.0533], ["Ga", 0.3334, 0.0004, 0.0543], ["Ga", 0.1671, 0.166, 0.0544], ["Ga", 0.3332, 0.5002, 0.0541], ["Ga", 0.499, 0.8328, 0.054], ["Ga", 0.5009, 0.3327, 0.0536], ["Ga", 0.6669, 0.6647, 0.0546], ["Ga", 0.8339, 0.0002, 0.0552], ["Ga", 0.6668, 0.167, 0.0538], ["Ga", 0.8321, 0.498, 0.0538], ["Ga", 0.0007, 0.8343, 0.0544], ["Ga", 0.9989, 0.3314, 0.0541], ["N", 0.0, 0.5, 0.0676], ["N", 0.1667, 0.8333, 0.0676], ["N", 0.0, 0.0, 0.0676], ["N", 0.1667, 0.3333, 0.0676], ["N", 0.3333, 0.6667, 0.0676], ["N", 0.3333, 0.1667, 0.0676], ["N", 0.5, 0.5, 0.0676], ["N", 0.6667, 0.8333, 0.0676], ["N", 0.5, 0.0, 0.0676], ["N", 0.6667, 0.3333, 0.0676], ["N", 0.8333, 0.6667, 0.0676], ["N", 0.8333, 0.1667, 0.0676], ["Ga", 0.0, 0.5, 0.1085], ["Ga", 0.1667, 0.8333, 0.1085], ["Ga", 0.0, 0.0, 0.1085], ["Ga", 0.1667, 0.3333, 0.1085], ["Ga", 0.3333, 0.6667, 0.1085], ["Ga", 0.3333, 0.1667, 0.1085], ["Ga", 0.5, 0.5, 0.1085], ["Ga", 0.6667, 0.8333, 0.1085], ["Ga", 0.5, 0.0, 0.1085], ["Ga", 0.6667, 0.3333, 0.1085], ["Ga", 0.8333, 0.6667, 0.1085], ["Ga", 0.8333, 0.1667, 0.1085], ["N", 0.1667, 0.6667, 0.1219], ["N", 0.3333, 1.0, 0.1219], ["N", 0.1667, 0.1667, 0.1219], ["N", 0.3333, 0.5, 0.1219], ["N", 0.5, 0.8333, 0.1219], ["N", 0.5, 0.3333, 0.1219], ["N", 0.6667, 0.6667, 0.1219], ["N", 0.8333, 1.0, 0.1219], ["N", 0.6667, 0.1667, 0.1219], ["N", 0.8333, 0.5, 0.1219], ["N", 0.0, 0.8333, 0.1219], ["N", 1.0, 0.3333, 0.1219], ["Ga", 0.1667, 0.6667, 0.1627], ["Ga", 0.3333, 1.0, 0.1627], ["Ga", 0.1667, 0.1667, 0.1627], ["Ga", 0.3333, 0.5, 0.1627], ["Ga", 0.5, 0.8333, 0.1627], ["Ga", 0.5, 0.3333, 0.1627], ["Ga", 0.6667, 0.6667, 0.1627], ["Ga", 0.8333, 1.0, 0.1627], ["Ga", 0.6667, 0.1667, 0.1627], ["Ga", 0.8333, 0.5, 0.1627], ["Ga", 0.0, 0.8333, 0.1627], ["Ga", 1.0, 0.3333, 0.1627], ["N", 0.0, 0.5, 0.1761], ["N", 0.1667, 0.8333, 0.1761], ["N", 0.0, 0.0, 0.1761], ["N", 0.1667, 0.3333, 0.1761], ["N", 0.3333, 0.6667, 0.1761], ["N", 0.3333, 0.1667, 0.1761], ["N", 0.5, 0.5, 0.1761], ["N", 0.6667, 0.8333, 0.1761], ["N", 0.5, 0.0, 0.1761], ["N", 0.6667, 0.3333, 0.1761], ["N", 0.8333, 0.6667, 0.1761], ["N", 0.8333, 0.1667, 0.1761], ["Ga", 0.0, 0.5, 0.217], ["Ga", 0.1667, 0.8333, 0.217], ["Ga", 0.0, 0.0, 0.217], ["Ga", 0.1667, 0.3333, 0.217], ["Ga", 0.3333, 0.6667, 0.217], ["Ga", 0.3333, 0.1667, 0.217], ["Ga", 0.5, 0.5, 0.217], ["Ga", 0.6667, 0.8333, 0.217], ["Ga", 0.5, 0.0, 0.217], ["Ga", 0.6667, 0.3333, 0.217], ["Ga", 0.8333, 0.6667, 0.217], ["Ga", 0.8333, 0.1667, 0.217], ["N", 0.1667, 0.6667, 0.2303], ["N", 0.3333, 1.0, 0.2303], ["N", 0.1667, 0.1667, 0.2303], ["N", 0.3333, 0.5, 0.2303], ["N", 0.5, 0.8333, 0.2303], ["N", 0.5, 0.3333, 0.2303], ["N", 0.6667, 0.6667, 0.2303], ["N", 0.8333, 1.0, 0.2303], ["N", 0.6667, 0.1667, 0.2303], ["N", 0.8333, 0.5, 0.2303], ["N", 0.0, 0.8333, 0.2303], ["N", 1.0, 0.3333, 0.2303], ["H", 0.3333, 1.0, 0.2516], ["H", 0.1667, 0.1667, 0.2516], ["H", 0.3333, 0.5, 0.2516], ["H", 0.5, 0.8333, 0.2516], ["H", 0.6667, 0.6667, 0.2516], ["H", 0.6667, 0.1667, 0.2516], ["H", 0.8333, 0.5, 0.2516], ["H", 0.0, 0.8333, 0.2516], ["H", 1.0, 0.3333, 0.2516], ["Si", 0.8242, 0.3656, 0.9411], ["O", 0.4552, 0.8845, 0.7751], ["O", 0.2938, 0.7963, 0.6732], ["Zn", 0.7004, 0.6951, 0.6879], ["O", 0.7994, 0.6401, 0.6238], ["N", 0.9856, 0.6473, 0.8709], ["O", 0.5908, 0.9895, 0.8316], ["Zn", 0.399, 0.2218, 0.7665], ["Si", 0.4426, 0.9804, 0.84], ["Zn", 0.6451, 0.11, 0.9413], ["O", 0.9436, 0.8924, 0.8762], ["Zn", 0.1155, 0.6145, 0.7348], ["O", 0.307, 0.6707, 0.7415], ["Si", 0.0213, 0.8017, 0.8832], ["N", 0.7032, 0.4732, 0.7668], ["N", 0.0232, 0.1733, 0.8973], ["O", 0.7708, 0.0655, 0.9644], ["Si", 0.9846, 0.4206, 0.7842], ["Si", 0.8929, 0.8501, 0.8107], ["Si", 0.1578, 0.7615, 0.6534], ["Zn", 0.01, 0.1588, 0.8027], ["O", 0.2058, 0.8724, 0.9609], ["O", 0.2269, 0.5435, 0.8538], ["N", 0.9779, 0.5656, 0.7011], ["Si", 0.6304, 0.5593, 0.9034], ["Si", 0.229, 0.9642, 0.7329], ["N", 0.974, 0.3891, 0.8764], ["O", 0.7825, 0.9104, 0.9182], ["O", 0.3608, 0.0568, 0.667], ["O", 0.461, 0.4774, 0.9623], ["O", 0.5195, 0.5119, 0.6236], ["Si", 0.1652, 0.1973, 0.6393], ["Si", 0.4057, 0.9556, 0.6838], ["Si", 0.9929, 0.7285, 0.7015], ["Zn", 0.4516, 0.6473, 0.7204], ["Zn", 0.7641, 0.4412, 0.6965], ["O", 0.8957, 0.8196, 0.7768], ["O", 0.3385, 0.6238, 0.7969], ["N", 0.2315, 0.355, 0.622], ["Zn", 0.6545, 0.6358, 0.8382], ["N", 0.7286, 0.8324, 0.8162], ["O", 0.7266, 0.8683, 0.6243], ["N", 0.7316, 0.0509, 0.7253], ["Si", 0.9879, 0.5332, 0.8934], ["Zn", 0.5799, 0.0933, 0.7294], ["N", 0.5506, 0.6999, 0.7579], ["Si", 0.235, 0.3971, 0.6851], ["Zn", 0.0584, 0.9042, 0.9492], ["Si", 0.8612, 0.1604, 0.7482], ["O", 0.0828, 0.2778, 0.8377], ["O", 0.1841, 0.9076, 0.8807], ["O", 0.842, 0.359, 0.6651], ["N", 0.6863, 0.6835, 0.8801], ["Si", 0.409, 0.7179, 0.77], ["Zn", 0.1998, 0.3523, 0.7506], ["Si", 0.8657, 0.6366, 0.9346], ["Si", 0.368, 0.5084, 0.634], ["O", 0.6041, 0.7917, 0.695], ["Si", 0.3252, 0.055, 0.8847], ["N", 0.5479, 0.1684, 0.7659], ["N", 0.866, 0.5021, 0.919], ["O", 0.1295, 0.5941, 0.914], ["N", 0.9752, 0.0076, 0.9609], ["N", 0.5768, 0.0161, 0.6782], ["N", 0.6672, 0.3104, 0.9577], ["Zn", 0.0654, 0.1213, 0.7048], ["Si", 0.2797, 0.6127, 0.9181], ["Zn", 0.944, 0.5868, 0.8324], ["O", 0.4597, 0.0715, 0.868], ["N", 0.3819, 0.0326, 0.8141], ["O", 0.8226, 0.0114, 0.6723], ["O", 0.8034, 0.136, 0.6254], ["N", 0.3379, 0.1587, 0.9604], ["Si", 0.0667, 0.4127, 0.8448], ["N", 0.9784, 0.4455, 0.8195], ["Si", 0.9989, 0.481, 0.6729], ["N", 0.2727, 0.0003, 0.7665], ["O", 0.2803, 0.1662, 0.8744], ["Zn", 0.0719, 0.1702, 0.9349], ["Zn", 0.5021, 0.3108, 0.9389], ["O", 0.2866, 0.1464, 0.6237], ["Si", 0.6454, 0.8815, 0.8388], ["O", 0.6861, 0.8026, 0.966], ["N", 0.8448, 0.3026, 0.7623], ["O", 0.1822, 0.062, 0.7189], ["Zn", 0.5755, 0.5393, 0.7645], ["Si", 0.6649, 0.5076, 0.6372], ["Si", 0.6978, 0.3241, 0.7565], ["O", 0.3697, 0.0402, 0.9167], ["O", 0.4823, 0.4594, 0.8336], ["O", 0.0248, 0.575, 0.7706], ["O", 0.3192, 0.6208, 0.9546], ["O", 0.3012, 0.4396, 0.7161], ["O", 0.7407, 0.9478, 0.8671], ["O", 0.9831, 0.7779, 0.9176], ["Si", 0.355, 0.6982, 0.8603], ["Si", 0.4242, 0.0136, 0.7811], ["O", 0.1085, 0.7996, 0.7271], ["Zn", 0.0811, 0.1183, 0.8609], ["O", 0.3286, 0.8185, 0.8485], ["O", 0.9506, 0.4133, 0.9637], ["O", 0.1109, 0.4343, 0.6806], ["O", 0.092, 0.3572, 0.7816], ["Si", 0.8017, 0.9434, 0.9513], ["N", 0.1738, 0.2317, 0.6731], ["O", 0.4738, 0.9921, 0.9612], ["O", 0.3736, 0.5116, 0.6672], ["O", 0.2972, 0.473, 0.9168], ["O", 0.8647, 0.7001, 0.8245], ["O", 0.6497, 0.363, 0.6251], ["O", 0.1803, 0.3331, 0.9625], ["N", 0.518, 0.3944, 0.9024], ["O", 0.7124, 0.6189, 0.9328], ["O", 0.6636, 0.3014, 0.7219], ["O", 0.8551, 0.0652, 0.7751], ["Si", 0.321, 0.4658, 0.9502], ["O", 0.3737, 0.6455, 0.6214], ["O", 0.4901, 0.0767, 0.6203], ["O", 0.3722, 0.9725, 0.7166], ["Zn", 0.6894, 0.1786, 0.6541], ["O", 0.3623, 0.3668, 0.7718], ["O", 0.3824, 0.7203, 0.895], ["O", 0.013, 0.2144, 0.7318], ["O", 0.5047, 0.7325, 0.8479], ["Si", 0.7858, 0.8571, 0.8867], ["Zn", 0.1971, 0.005, 0.8062], ["Si", 0.841, 0.0163, 0.6382], ["N", 0.008, 0.0654, 0.6264], ["O", 0.0686, 0.5939, 0.646], ["Si", 0.339, 0.0348, 0.6341], ["Si", 0.6854, 0.9667, 0.6944], ["Zn", 0.4305, 0.354, 0.8664], ["Zn", 0.8786, 0.6381, 0.7718], ["Zn", 0.7261, 0.8601, 0.7714], ["O", 0.0595, 0.804, 0.6716], ["N", 0.0378, 0.0084, 0.8206], ["O", 0.9165, 0.6831, 0.9663], ["N", 0.807, 0.2329, 0.9198], ["Si", 0.3462, 0.0191, 0.95], ["N", 0.2162, 0.8677, 0.625], ["Si", 0.9277, 0.2482, 0.8972], ["O", 0.6647, 0.5183, 0.6707], ["O", 0.8557, 0.7335, 0.7091], ["Zn", 0.364, 0.474, 0.8068]]}, "definitions": "The barrier for holes is the channel's valence edge less the insulator's, and that for electrons is the insulator's conduction edge less the channel's. By our own rule, the glass's valence edge passes over one filled level for every 20 anions, which in oxides usually puts it 0.2 to 0.7 eV under the highest, and with nitrogen can put it further. Its conduction edge passes over up to as many empty levels that are spread over fewer than ten atoms.", "run_times": ["r²SCAN and HSE06 on the channel's crystal (4 atoms): 11 s on 16 vCPUs (Intel Xeon).", "melt, quench and vibrations of the glass with PET-MAD, 6 runs (127 atoms): 2,992 to 5,861 s each on 4 vCPUs (AMD EPYC).", "r²SCAN relaxation of the glass in the DFT code, 6 runs (127 atoms): 244 to 773 s each on 16 vCPUs (AMD EPYC, Intel Xeon).", "levels of the glass in the DFT code, once with HSE06 and twice with dielectric-dependent PBE0, 6 runs (127 atoms): 293 to 656 s each on 16 vCPUs (AMD EPYC, Intel Xeon).", "melt and quench of the insulator on the channel with PET-MAD, 10 runs (312 atoms): 905 to 1,688 s each on 16 vCPUs (AMD EPYC, Intel Xeon).", "r²SCAN relaxation of the stack in the DFT code, 10 runs (402 atoms): 441 to 1,373 s each on 16 vCPUs (AMD EPYC, Intel Xeon)."]}